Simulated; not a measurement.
{"formula": "CoIr2", "space_group": "Immm", "property": "magnetic ground state among collinear orders", "method": {"name": "r²SCAN", "program": "dft", "known_error": "On metals of V to Ni other than oxides and halides in our tests, it told rightly whether a magnet has a net moment or is an antiferromagnet in 82 of 96, made strong magnets' net moments 14% too large on average, and gave moments to 13 of 22 that have no magnetic order. Its competing phases and elements may have used one too. Put on one zero, their energies agreed within 0.13 meV per atom in nine of ten, but about one magnetic run in fifty ended in another state."}, "notes": ["The moments are spins alone, and a site's is that within a sphere whose radius is about 0.4 of its atom's shortest bond.", "The values with spin–orbit coupling rest on a further run, with no atom moved and the spins started along c. All the others leave it out.", "The polarisation is averaged over about 0.1 eV.", "Moments that are too large can reverse the polarisation's sign, as they do in iron.", "r²SCAN puts the magnetic metals Cr, Fe and Co too low in energy beside many of their compounds, so one that has been made can seem unstable, most of all where that element is among its competing phases.", "In our tests r²SCAN made most magnetic metals' net moments too large, a few by over half. A weak moment can be several times too large, and even a large one may not be real."], "caution": "Some of these results are doubtful; see the notes after them.", "structure": {"cell": {"a": 2.68, "b": 3.721, "c": 7.92}, "sites": [["Co", "2a", 0, 0, 0], ["Ir", "4i", 0, 0, 0.3352]], "relaxed_in": "r²SCAN", "starting_structure": "a calculated one from the Alexandria database"}, "values": {"magnetic_order": "ferromagnetic", "kind_of_order_is_decided_in_this_method": false, "net_moment_μB_per_formula_unit": 1.63, "magnetisation_T": 0.48, "site_moments_μB": {"Co": 1.77}, "spin_polarisation_at_fermi_level_percent": 1, "with_spin_orbit": {"sizes_of_spin_moments_μB": {"Co": 1.77}, "net_spin_moment_μB_per_formula_unit": 1.68}, "without_it_on_the_same_k_points": {"sizes_of_spin_moments_μB": {"Co": 1.78}, "net_spin_moment_μB_per_formula_unit": 1.65}, "list_of_orders": [{"order": "parallel spins", "energy_meV_per_magnetic_atom": 0}, {"order": "spins opposed in none of the Co–Co pairs at 2.68 Å, none at 3.72 Å and 2/3 at 4.58 Å", "energy_meV_per_magnetic_atom": 4.7}, {"order": "spins opposed in none of the Co–Co pairs at 2.68 Å, half at 3.72 Å and 2/3 at 4.58 Å", "energy_meV_per_magnetic_atom": 20}, {"order": "spins opposed in half of the Co–Co pairs at 2.68 Å, none at 3.72 Å and 1/3 at 4.58 Å", "energy_meV_per_magnetic_atom": 32}, {"order": "spins opposed in all of the Co–Co pairs at 2.68 Å, none at 3.72 Å and 2/3 at 4.58 Å", "energy_meV_per_magnetic_atom": 99}]}, "ground_state": {"method": "r²SCAN", "program": "dft", "energy_above_hull_meV_per_atom": 47}, "notes_on_the_results": {"notes": ["By their coarse meshes of k-points, the list's energies can be several meV off.", "The magnetic order is undecided, since the lowest states are too close to rank with confidence. One of them has opposed spins and no net moment, and the values are for another.", "This is the lowest state found from ten collinear starts. The list's distances and energies, per Co, are from rougher runs with fewer k-points, on the structure relaxed from parallel spins. With the two compared states relaxed and with the full k-points, the best other state lies 0.2 meV per Co higher. The list leaves out further states, from +36 up."]}}